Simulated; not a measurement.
{"material": "amorphous Sn₇₁W₁₆Zn₁₃ oxide", "nominal_atomic_percent": {"O": 67.0, "Sn": 23.43, "W": 5.28, "Zn": 4.29}, "how_its_cells_were_made": "The learned potential PET-MAD-S 1.6 cooled 6 melts of about 99 atoms (starting temperature 3200 to 3600 K) at 70 to 79 K/ps, with its pressure corrected to DFT's, to 45% of their starting temperature, and then to 300 K in a few ps. VASP, in r²SCAN+rVV10 without spin, then relaxed each glass's atoms and volume at 0 K. Springs kept the hot anions from pairing. So fast a quench leaves more disorder than a real glass has, and the composition may really crystallise or unmix.", "cell": "Number 4 of 6. One cell's values scatter about the glass's.", "atoms_in_the_cell": {"O": 68, "Sn": 23, "W": 6, "Zn": 4}, "structure": {"method": "A learned potential's quench, last relaxed in r²SCAN+rVV10 by our DFT code.", "cubic_cell_side_angstrom": 10.862, "positions_angstrom": {"O": [[8.82, 8.77, 0.74], [7.1, 7.82, 3.08], [4.53, 4.16, 1.52], [0.53, 3.78, 4.83], [8.97, 6.94, 5.44], [1.46, 4.41, 7.3], [5.68, 9.38, 5.36], [9.87, 2.55, 3.07], [9.96, 10.59, 9.76], [6.41, 5.81, 0.56], [0.66, 8.53, 5.0], [8.74, 3.57, 5.37], [0.04, 10.23, 7.02], [3.54, 5.6, 6.75], [10.59, 2.25, 9.49], [3.38, 4.46, 9.59], [1.51, 6.15, 5.06], [7.0, 5.21, 6.84], [8.39, 3.43, 0.67], [6.44, 0.91, 6.02], [7.01, 10.71, 1.85], [2.31, 10.18, 3.25], [2.68, 2.14, 5.74], [5.49, 5.8, 8.87], [9.5, 6.05, 0.78], [5.64, 6.41, 4.86], [0.59, 8.19, 10.55], [10.72, 2.21, 6.83], [0.86, 7.46, 2.12], [9.6, 5.54, 3.41], [2.51, 2.28, 8.21], [0.67, 0.8, 4.78], [9.89, 9.76, 3.05], [0.58, 4.31, 1.32], [3.8, 9.49, 10.64], [5.16, 3.0, 7.74], [8.36, 9.42, 5.87], [8.3, 0.37, 7.75], [4.83, 9.64, 2.68], [2.69, 10.55, 6.02], [9.07, 0.82, 4.98], [4.06, 8.14, 7.28], [8.47, 3.04, 8.48], [4.35, 1.0, 9.56], [6.75, 7.88, 7.29], [7.65, 1.01, 10.34], [6.17, 2.22, 2.56], [5.8, 3.36, 10.17], [1.75, 10.59, 8.86], [5.88, 10.15, 8.16], [2.77, 4.75, 3.39], [9.92, 5.32, 7.15], [4.51, 3.81, 5.01], [3.44, 7.12, 9.67], [3.34, 7.97, 4.55], [4.34, 6.74, 2.56], [4.25, 0.86, 1.21], [9.31, 8.03, 8.7], [4.41, 0.94, 4.11], [1.37, 7.71, 7.74], [2.58, 5.72, 0.91], [6.88, 4.73, 2.98], [1.11, 10.79, 0.97], [2.24, 2.11, 2.87], [2.68, 2.37, 10.86], [0.66, 5.4, 9.46], [8.17, 5.72, 9.2], [6.47, 8.39, 10.27]], "Sn": [[2.67, 0.25, 10.67], [2.32, 5.93, 8.36], [7.98, 7.05, 10.69], [6.54, 3.67, 1.2], [6.85, 4.23, 8.6], [4.97, 4.96, 3.49], [4.75, 8.75, 9.12], [4.49, 5.77, 10.76], [2.35, 6.79, 3.25], [0.64, 6.24, 0.4], [1.44, 0.91, 7.12], [2.47, 4.18, 5.51], [8.44, 6.76, 7.39], [5.28, 8.13, 3.81], [0.14, 9.12, 8.76], [10.46, 5.6, 5.21], [5.35, 6.46, 6.89], [9.58, 4.21, 1.97], [2.31, 8.57, 6.15], [10.58, 3.8, 8.26], [2.47, 3.64, 1.54], [10.84, 9.25, 1.35], [10.17, 9.95, 5.09]], "W": [[2.45, 0.8, 4.1], [8.97, 1.17, 9.17], [9.91, 2.4, 4.9], [6.8, 10.12, 6.56], [5.38, 0.53, 2.47], [3.98, 2.68, 9.12]], "Zn": [[7.29, 10.05, 10.85], [7.81, 6.26, 3.95], [5.0, 2.14, 5.79], [8.1, 9.3, 2.61]]}}, "density": {"method": "The volume that VASP's r²SCAN+rVV10 gave after the learned potential's quench.", "known_error": "It was 4% from the measured density (root mean square) in 45 oxide glasses and dense films.", "g_per_cm3": 6.72}, "thermal_conductivity": {"method": "Calculated by the harmonic theory of Allen and Feldman, in r²SCAN+rVV10 without spin, by our plane-wave PAW DFT code. That relaxed the cell's atoms again at its volume, to 0.003 eV/Å, and found its force constants by perturbation theory, at 500 eV and Γ. They were interpolated to 4×4×4 wavevectors, with the long-ranged forces of the Born charges. A mode's diffusivity sums its couplings to the others by the heat flux, and we gave that sum's delta function a Gaussian's standard deviation of 1.1 meV, which is four spacings of the lower half of the modes. The modes have Bose–Einstein statistics, and the structure is frozen at every temperature. Anharmonicity, the long free paths of sound waves, any electrons' heat and a film's interfaces are left out.", "known_error": "It usually reads low, and it failed its check on films. For about 55 bulk oxide glasses at room temperature, it gave a median 0.8 of the measured value, and 0.65 to 1.1 for eight in ten. About a quarter of those were measured as diffusivities, which we multiplied by our own heat capacities. For 19 oxide and nitride films the median was 0.8 too, but that range was 0.5 to 1.6, and it predicted the changes between one laboratory's films no better than assuming none. In–Zn and In–Ga–Zn oxides read 0.45 to 0.75, and no oxide of Hf or Zr could be checked. Other temperatures are nearly unchecked, and the cold values can be much lower still, as Si₃N₄'s was at 100 K.", "cautions": ["Some of these results are doubtful; see the notes after them."], "at_300_k_w_per_m_k": 0.726, "along_x_y_and_z_at_300_k_w_per_m_k": [0.744, 0.728, 0.707], "by_temperature_w_per_m_k": {"100 K": 0.39, "150 K": 0.523, "200 K": 0.615, "250 K": 0.68, "300 K": 0.726, "400 K": 0.784, "500 K": 0.816, "600 K": 0.836}, "notes_on_the_results": {"cautions": ["In this cell, some interpolated modes away from Γ are imaginary, and are left out."]}}, "dielectric_response": {"method": "Perturbation theory in r²SCAN+rVV10 by our DFT code, on a shifted 2×2×2 mesh, with the ions' part from the harmonic modes at Γ. One soft mode can dominate that part in a cell.", "known_error": "These weren't themselves checked against measurements. In 356 oxide cells both constants were a median 2% above those of a method in VASP, whose static constant erred by about 25% against measured oxides. That one was 1.6 to 1.8 times too high for five of nine films with much La or Zr, and only 0.4 to 0.6 of the four highest measured constants, those of Nb₂O₅, SrTa₂O₆, LaLuO₃ and a bismuth borate.", "electronic_dielectric_constant": 4.34, "static_dielectric_constant": 16.1, "mean_born_charges_e": {"O": -2.09, "Sn": 4.28, "W": 5.68, "Zn": 2.31}}, "run_times": ["r²SCAN+rVV10 relaxation, perturbation theory with a field and Allen–Feldman sums in our DFT code (101 atoms): 691 s on 16 vCPUs (AMD EPYC)."]}